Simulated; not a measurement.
{"formula": "Ti3NiAl2N", "space_group": "Fd-3m", "property": "magnetic ground state among collinear orders", "method": {"name": "r²SCAN", "program": "dft", "known_error": "On metals of V to Ni other than oxides and halides in our tests, it told rightly whether a magnet has a net moment or is an antiferromagnet in 82 of 96, made strong magnets' net moments 14% too large on average, and gave moments to 13 of 22 that have no magnetic order. Its competing phases and elements may have used one too. Put on one zero, their energies agreed within 0.13 meV per atom in nine of ten, but about one magnetic run in fifty ended in another state."}, "values": {"magnetic_order": "none", "kind_of_order_is_decided_in_this_method": true, "net_moment_μB_per_formula_unit": 0.0}, "structure": {"origin_choice": 2, "cell": {"a": 11.318}, "sites": [["Ti", "48f", 0.4397, 0.125, 0.125], ["Ni", "16c", 0, 0, 0], ["Al", "32e", 0.2074, 0.2074, 0.2074], ["N", "16d", 0.5, 0.5, 0.5]], "relaxed_in": "r²SCAN", "starting_structure": "a measured one from the Crystallography Open Database"}, "ground_state": {"method": "r²SCAN", "program": "dft", "energy_above_hull_meV_per_atom": 0}, "notes_on_the_results": {"notes": ["No lower state came from starting with parallel spins."]}}